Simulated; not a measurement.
{"formula": "KReO2F4", "space_group": "P-42_1m", "property": "effective masses", "method": {"name": "r²SCAN+rVV10 without spin–orbit coupling or phonons, as the bare bands' conductivity masses, averaged over each edge's carriers at 300 K", "program": "The DFT code and BoltzTraP2 26.3.1"}, "notes": ["A carrier's mass is the harmonic mean over directions.", "The distance to the next band is the least at one k-point, among the states within 0.1 eV of the edge.", "Spin–orbit coupling on its heavy atoms can change the masses markedly.", "Values are capped at 50 mₑ. A heavier mass is only rough, and the interpolation's noise can make it far too light.", "The remaining notes are on the crystal's structure and ground state.", "The gap of a halide in r²SCAN+rVV10 is typically 25 to 35% too narrow, by our tests.", "With spin–orbit coupling a gap in r²SCAN+rVV10 is usually too narrow, so it needn't be nearer the real one than the gap without."], "caution": "Some of these results are doubtful; see the notes after them.", "structure": {"cell": {"a": 5.419, "c": 9.4}, "sites": [["K", "2c", 0, 0.5, 0.1059], ["Re", "2c", 0, 0.5, 0.6904], ["O", "4e", 0.1726, 0.6726, 0.5794], ["F", "4e", 0.1624, 0.6624, 0.8587], ["F", "4e", 0.2593, 0.7593, 0.276]], "relaxed_in": "r²SCAN+rVV10", "starting_structure": "a calculated one, made by putting other elements into a structure from the Materials Project or the Crystallography Open Database and relaxing it with the learned potential PET-OMat"}, "values": {"electron_mass_mₑ": 30, "electron_masses_by_direction_mₑ": {"in the ab plane": 20, "along c": "over 50"}, "electron_density_of_states_mass_mₑ": 28, "effective_density_of_conduction_states_at_300_K_per_cm3": 3.7e+21, "conduction_bottom_at": "M", "distance_to_the_next_conduction_band_eV": 0.0, "hole_mass_mₑ": "over 50", "hole_masses_by_direction_mₑ": {"in the ab plane": "over 50", "along c": "over 50"}, "hole_density_of_states_mass_mₑ": "over 50", "valence_top_at": "Z", "distance_to_the_next_valence_band_eV": 0.0}, "ground_state": {"method": "r²SCAN+rVV10", "program": "dft", "energy_above_hull_meV_per_atom": 0, "magnetic_order": "none"}, "notes_on_the_results": {"notes": ["The conduction band comes within 0.02 eV of its bottom at A too.", "Electrons, whose edge lies at M: 20.3 mₑ in the ab plane and 4600 along c, with a harmonic mean of 30.3. Their band comes within 0.02 eV of that edge at A, where the gap counts as direct. Their density-of-states mass, with all bands and valleys, is 27.7 mₑ. Two bands meet at the edge, to within 5 meV.", "The valence band comes within 0.02 eV of its top at A too.", "Holes, whose edge lies at Z: 270 mₑ in the ab plane and 1100 along c, with a harmonic mean of 360. Their band comes within 0.02 eV of that edge at A, where the gap counts as direct. Their density-of-states mass, with all bands and valleys, is 50 mₑ. Two bands meet at the edge, to within 5 meV."], "on_the_method": {"known_error": "We have no test on bands as narrow as its electrons' and holes', whose masses depend strongly on the functional, and whose real carriers often hop as small polarons."}}, "run_times": {"this_property": ["r²SCAN+rVV10 single point with band energies (16 atoms, 36 k-points, bands at 30 k-points): 11 s on 4 vCPUs (AMD EPYC).", "r²SCAN+rVV10 single point with band energies, 3 runs (16 atoms, 36 k-points): from 11 s (bands at 67 k-points) to 28 s (bands at 320 k-points) on 16 vCPUs (AMD EPYC), summing to 61 s.", "BoltzTraP2, band interpolation and Boltzmann transport (16 atoms, 6 bands, 57 irreducible k-points): 3 s on 4 vCPUs (AMD EPYC).", "Together these used 17 vCPU-minutes."]}}